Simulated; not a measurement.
{"title": "Diffusion of Ag through Rh, by vacancies", "series": ["Ag in elemental metals, on the host's site", "Guests in Rh, on the host's site"], "method": "Plane-wave PAW DFT in our DFT code, in a neutral periodic cell of the ideal crystal, of fixed size, at 0 K, with no zero-point energy or spin–orbit coupling. The learned potential PET-OMat-S 1.0 proposed starting structures, and gives none of the values. r²SCAN relaxed them with quicker settings: a 2×2×2 k-mesh, a smearing of 0.2 eV, coarser grids, larger cores for a host's late metals, and plane waves that fade out around 390 eV. r²SCAN's energies are single points at those structures, on a 6×6×6 mesh (interpolated from a coarser one) with that cutoff at 450 eV and a search for lower electronic and magnetic states, and are extrapolated from a smearing of 0.1 eV to none. PBEsol, RPBE and optB86b-vdW gave single points on the coarse mesh, with spin only where r²SCAN has moments and with those structures stretched to each one's own lattice, and take r²SCAN's correction for the mesh.", "search": "The potential found 3 forms and tried 16 paths between them. r²SCAN then made 4 relaxations, screened the saddles that could matter by single points, and made 4 climbing-image elastic bands, from bent starts. No saddle's vibrations were calculated. The search allows one vacancy, within 4.9 Å of the guest, and at most one host atom on a wrong site, so it leaves out clusters of vacancies. This is diffusion through the perfect lattice, while in a real film grain boundaries are often much faster.", "definitions": "The migration barrier is the highest saddle of the lowest path found on which the guest can travel without end, over the defect's lowest form. The pair has to travel as a whole, so the vacancy must also get round the guest, or leave it and come back. A binding energy is positive where the two attract. The activation energies are the highest saddle over the lone guest on its site, with and without the cost of making the vacancy, and hold at low temperature while few guests are paired. But where a vacancy costs less than the binding energy, most guests on these sites are paired in equilibrium, so the one with equilibrium vacancies counts from the pair, and equals the migration barrier. Clusters aren't allowed for. A guest that prefers another sort of site has to pay that difference too. A removed host atom joins the host. A relaxation volume is by how much the defect would swell a free crystal, and directions are on the conventional cell's three axes.", "known_errors": "Against measurements, the main method's activation energies were 7% off on average (0.23 eV, and at worst 32% too low, for Pt in Pt) for self-diffusion in 9 metals, and 6% off on average (0.22 eV, and at worst 17% too high, for Al in Zr) for 14 solutes in Ni, W, Ti and Zr. Differences between guests in one host were off by 0.28 eV, which is 74% of their mean size, and 10 of the 11 over 0.3 eV had the right sign. That misses our mark for the differences. The barrier wasn't checked apart from the other terms. In tests, a final mesh 1.6 times as dense moved 9 barriers by 0.01 eV on average (0.4% of their size, and 0.03 eV at most), and 21 vacancies' formation energies by 0.03 eV on average (1.4% of their size, and 0.13 eV at most). Cells of twice the size moved 14 barriers by 0.09 eV on average (3.0% of their size, and 0.39 eV at most), and 12 vacancies' formation energies by 0.07 eV on average (2.3% of their size, and 0.29 eV at most). VASP in our DFT code's place moved 7 barriers by 0.01 eV on average (0.3% of their size, and 0.02 eV at most), and 4 vacancies' formation energies by 0.01 eV on average (0.3% of their size, and 0.02 eV at most). The search can miss a lower path or form. Of 53 routes that a test searched again, twice as hard and with other potentials, 4 ended with a saddle or a resting form over 0.1 eV lower, and 2 with one that much higher, by up to 23% of the barrier. Binding energies are less sure in proportion. The denser mesh moved 7 of them by 0.03 eV on average (9% of their size, and 0.06 eV at most), and the larger cells moved 10 by 0.04 eV (10%, and 0.14 eV at most).", "host": {"name": "Rh", "structure": "face-centred cubic", "space_group": "Fm-3m (225)", "r²SCAN lattice constants, Å": [3.801, 3.801, 3.801], "r²SCAN bulk modulus, GPa": 280, "supercell": "108 sites, at least 11.4 Å from their images"}, "values": {"migration barrier, eV": {"r²SCAN": 1.83, "PBEsol": 2.04, "RPBE": 1.7, "optB86b-vdW": 1.87}, "vacancy's formation energy, eV": {"r²SCAN": 1.84, "PBEsol": 2.17, "RPBE": 1.76, "optB86b-vdW": 2.04}, "activation energy with equilibrium vacancies, eV": {"r²SCAN": 3.48, "PBEsol": 3.98, "RPBE": 3.25, "optB86b-vdW": 3.7}, "binding energy of the lowest pair, eV": {"r²SCAN": 0.2, "PBEsol": 0.23, "RPBE": 0.21, "optB86b-vdW": 0.21}, "activation energy at a fixed concentration of vacancies, eV": {"r²SCAN": 1.64, "PBEsol": 1.81, "RPBE": 1.5, "optB86b-vdW": 1.66}, "r²SCAN binding energy of a pair 4.66 Å apart, partly with the quicker settings, eV": 0.07, "the path's highest hop that moves the guest": {"in which": "the guest moves 2.44 Å", "its top over the lowest pair, eV": {"r²SCAN": 1.04, "PBEsol": 1.21, "RPBE": 0.98, "optB86b-vdW": 1.09}}, "directions": "That barrier is for travel in all three dimensions.", "agreement": "r²SCAN, PBEsol, RPBE and optB86b-vdW put the migration barrier from 1.70 to 2.04 eV, a spread of 19% of r²SCAN's value."}, "rates": {"about": "Each is log₁₀ of a rate in s⁻¹, as ν exp(−E/kT) with that functional's energy. ν is 3.5 THz, the frequency in a sine-shaped well of the limiting hop's r²SCAN height, length and mass. That leaves out the entropy and the number of equivalent hops, which can add two or more decades, and an error of 0.1 eV is 0.75 decades at 400 °C.", "one pair's passages over the highest saddle": {"100 °C": {"r²SCAN": -12.2, "PBEsol": -15.1, "RPBE": -10.5, "optB86b-vdW": -12.7}, "400 °C": {"r²SCAN": -1.2, "PBEsol": -2.8, "RPBE": -0.2, "optB86b-vdW": -1.4}, "800 °C": {"r²SCAN": 3.9, "PBEsol": 2.9, "RPBE": 4.5, "optB86b-vdW": 3.8}}, "one guest atom's, with equilibrium vacancies": {"100 °C": {"r²SCAN": -34.5, "PBEsol": -41.3, "RPBE": -31.4, "optB86b-vdW": -37.5}, "400 °C": {"r²SCAN": -13.5, "PBEsol": -17.3, "RPBE": -11.8, "optB86b-vdW": -15.2}, "800 °C": {"r²SCAN": -3.8, "PBEsol": -6.2, "RPBE": -2.7, "optB86b-vdW": -4.9}}}, "the lowest form, in r²SCAN": {"form": "The guest is on a site of Rh, 0.12 Å from its centre. Empty site: Rh (2.6 Å from the guest).", "guest's nearest atoms' distances, Å": {"Rh": [2.68, 2.68, 2.68, 2.69, 2.72, 2.72, 2.77, 2.77, 2.77, 2.77, 2.83]}, "guest's Bader charge, e": 0.06, "guest's Bader volume, Å³": 14.8, "guest's moment, μB": 0.0, "relaxation volume, Å³": -1.6, "atoms around the guest (x y z from it, Å)": "Rh 0.08 -1.85 1.94; Rh 0.08 -1.85 -1.94; Rh -1.85 0.08 1.94; Rh -1.86 0.08 -1.94; Rh 2.00 -1.84 0.00; Rh -1.85 2.00 0.00; Rh 0.08 2.01 1.91; Rh 2.00 0.09 -1.92; Rh 0.09 2.01 -1.91; Rh 2.01 0.09 1.91; Rh 2.00 2.00 0.00"}, "the highest saddle, in r²SCAN": {"on a hop in which": "an atom of Rh moves 2.57 Å", "that atom's nearest atoms' distances, Å": {"Rh": [2.46, 2.46, 2.47, 2.47, 2.89, 2.92, 2.92, 2.93]}, "guest's nearest atoms' distances, Å": {"Rh": [2.68, 2.68, 2.69, 2.7, 2.73, 2.73, 2.77, 2.77, 2.77, 2.78, 2.82, 3.43]}, "guest's Bader charge, e": 0.07, "guest's Bader volume, Å³": 14.5, "guest's moment, μB": 0.0, "relaxation volume, Å³": 1.3, "atoms around the guest (x y z from it, Å)": "Rh -1.87 0.02 -1.92; Rh 0.08 -1.85 1.94; Rh -1.86 0.08 1.94; Rh 0.22 -1.82 -1.98; Rh -1.85 2.00 0.00; Rh 2.03 -1.84 0.01; Rh 2.00 0.08 1.91; Rh 0.07 2.00 1.91; Rh 0.07 2.00 -1.92; Rh 2.01 0.10 -1.92; Rh 1.98 2.00 0.00; Rh -1.81 -2.75 -0.97"}, "path": {"about": "Energies here are r²SCAN's with the quicker settings, over form A, which is the lowest with the final ones. These hops can be repeated without end, and each round advances the guest by 1.34 Å along [1 0 -1] on average.", "forms": {"A": {"energy, eV": 0.0, "form": "The guest is on a site of Rh, 0.12 Å from its centre. Empty site: Rh (2.6 Å from the guest)."}, "B": {"energy, eV": 0.13, "form": "The guest is on a site of Rh, 0.01 Å from its centre. Empty site: Rh (4.6 Å from the guest)."}}, "hops": [{"from": "A", "to": "B", "in which": "an atom of Rh moves 2.57 Å", "top, eV": 1.69}, {"from": "B", "to": "A", "in which": "an atom of Rh moves 2.57 Å", "top, eV": 1.69}, {"from": "A", "to": "A", "in which": "the guest moves 2.44 Å", "top, eV": 0.98}]}, "run_times": ["r²SCAN relaxation of the perfect supercell, in our DFT code (108 atoms): 53 s on 16 vCPUs (AMD EPYC).", "r²SCAN single points at the full cutoff, on the fine mesh with a search for lower electronic states, and on the coarse mesh, in our DFT code, 7 runs (107 to 108 atoms): 690 to 1,658 s each on 16 vCPUs (AMD EPYC, Intel Xeon).", "single points in PBEsol, RPBE, optB86b-vdW, in our DFT code, 4 runs (107 to 108 atoms): 174 to 888 s each on 8 vCPUs (AMD EPYC, Intel Xeon).", "relaxations of a reference crystal or molecule in each functional, in our DFT code, 4 runs (1 to 4 atoms): 5 to 12 s each on 8 vCPUs (AMD EPYC).", "a search for forms and paths with the learned potential PET-OMat-S 1.0, which only proposes structures (107 atoms): 105 s on 8 vCPUs (Intel Xeon).", "a stretch of the search for the lowest path, which is many r²SCAN relaxations and elastic bands, in our DFT code (107 atoms): 1,303 s on 16 vCPUs (AMD EPYC).", "a search for single sites' forms with the learned potential PET-OMat-S 1.0, which only proposes structures, 2 runs (107 to 108 atoms): 29 to 76 s each on 4 vCPUs (Intel Xeon).", "r²SCAN relaxations of one site, in our DFT code, 2 runs (107 to 108 atoms): 56 to 89 s each on 8 vCPUs (AMD EPYC)."]}